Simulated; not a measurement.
{"formula": "ScCoCu", "space_group": "Imma", "property": "magnetic ground state among collinear orders", "method": {"name": "r²SCAN", "program": "dft", "known_error": "On metals of V to Ni other than oxides and halides in our tests, it told rightly whether a magnet has a net moment or is an antiferromagnet in 82 of 96, made strong magnets' net moments 14% too large on average, and gave moments to 13 of 22 that have no magnetic order. Its competing phases and elements may have used any of our builds. Put on one zero, their energies agreed within 0.13 meV per atom in nine of ten, but about one magnetic run in fifty ended in another state."}, "notes": ["The moments are spins alone, and a site's is that within a sphere whose radius is about 0.4 of its atom's shortest bond.", "The polarisation is averaged over about 0.1 eV.", "Moments that are too large can reverse the polarisation's sign, as they do in iron.", "r²SCAN puts the magnetic metals Cr, Fe and Co too low in energy beside many of their compounds, so one that has been made can seem unstable, most of all where that element is among its competing phases.", "In our tests r²SCAN made most magnetic metals' net moments too large, a few by over half. A weak moment can be several times too large, and even a large one may not be real."], "caution": "Some of these results are doubtful; see the notes after them.", "values": {"magnetic_order": "ferromagnetic", "kind_of_order_is_decided_in_this_method": true, "net_moment_μB_per_formula_unit": 0.87, "magnetisation_T": 0.24, "site_moments_μB": {"Sc": -0.23, "Co": 1.44, "Cu": -0.04}, "spin_polarisation_at_fermi_level_percent": 9, "list_of_orders": [{"order": "parallel spins", "energy_meV_per_magnetic_atom": 0}, {"order": "spins opposed in none of the Co–Co pairs at 2.41 Å, half at 4.37 Å and none at 7.25 Å", "energy_meV_per_magnetic_atom": 9.4}, {"order": "spins opposed in none of the Co–Co pairs at 2.41 Å, half at 4.37 Å and all at 7.25 Å", "energy_meV_per_magnetic_atom": 14.3}, {"order": "spins opposed in none of the Co–Co pairs at 2.41 Å, all at 4.37 Å and none at 7.25 Å", "energy_meV_per_magnetic_atom": 45}, {"order": "spins opposed in all of the Co–Co pairs at 2.41 Å, none at 4.37 Å and none at 7.25 Å (1.0 μB on Co)", "energy_meV_per_magnetic_atom": 238}]}, "structure": {"cell": {"a": 4.868, "b": 4.815, "c": 7.264}, "sites": [["Sc", "4e", 0, 0.25, 0.6274], ["Co", "4a", 0, 0, 0], ["Cu", "4c", 0.25, 0.25, 0.25]], "relaxed_in": "r²SCAN", "starting_structure": "a calculated one from the Alexandria database"}, "ground_state": {"method": "r²SCAN", "program": "dft", "energy_above_hull_meV_per_atom": 43}, "notes_on_the_results": {"notes": ["By their coarse meshes of k-points, the list's energies can be several meV off.", "This is the lowest state found from 11 collinear starts. The list's distances and energies, per Co, are from rougher runs with fewer k-points, on the structure relaxed from parallel spins. With the two compared states relaxed and with the full k-points, the best other state of short period (spins opposed in none of the pairs at 2.41 Å, half at 4.37 Å and all at 7.25 Å) lies 13.3 meV per Co higher. An order that turns over less often, as with two layers up and two down, or unevenly, as with one spin in four, lies closer to parallel spins, at +9.3 meV per Co with the full k-points, but isn't counted as the best other state. The list leaves out further states, from +134 up."]}}